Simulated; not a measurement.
{"material": "TaSi2", "structure_type": "C40", "space_group": "P6_222 (180)", "method": "Plane-wave PAW DFT, on a perfect, fully ordered crystal. r²SCAN, PBEsol and RPBE each relaxed it at 0 K within its space group, and searched its primitive cell for a lower electronic or magnetic state. Each keeps its own lattice. The main method is r²SCAN, whose lattice and moments any further method takes, with no such search. Spin–orbit coupling is left out unless it's named. Each film or square line is a flawless single crystal at 295 K, with the bulk's bands, and with walls that are assumed to scatter every electron diffusely. Grain boundaries, liners, surface states and confinement are left out, so the narrowest widths only show that model's limit. It's solved in the relaxation-time approximation, in which each state takes the transport time of the nearest patch of the Fermi surface in the bulk's full Boltzmann solution for scattering by phonons. A mean is over 192 evenly spread orientations, as for long grains in series.", "lab_check": "This model passed its lab check on elemental metals' films. With diffuse faces the main method differed from 16 measured rises in resistivity of thin single-crystal films, of 6 elemental metals and nearly all from one laboratory, by 39% on average (12 too low), where our limit for passing is 50%, and gave about half of the one magnet's. It differed from 12 less certain values by a factor of 1.5 on average. An earlier study of this model missed a stricter limit on more films. Lines are unchecked. No compound has a firm check.", "conventional_cell_by_method": {"r²SCAN": {"a_A": 4.7767, "c_A": 6.5566}, "PBEsol": {"a_A": 4.7594, "c_A": 6.5553}, "RPBE": {"a_A": 4.8282, "c_A": 6.6267}}, "primitive_cell_in_r²SCAN": {"vectors_A": [[4.7767, 0.0, 0.0], [-2.3884, 4.1368, 0.0], [0.0, 0.0, 6.5566]], "fractional_sites": [["Ta", 0.0, 0.5, 0.1667], ["Ta", 0.5, 0.5, 0.8333], ["Ta", 0.5, 0.0, 0.5], ["Si", 0.8416, 0.6832, 0.5], ["Si", 0.1584, 0.8416, 0.8333], ["Si", 0.6832, 0.8416, 0.1667], ["Si", 0.1584, 0.3168, 0.5], ["Si", 0.8416, 0.1584, 0.8333], ["Si", 0.3168, 0.1584, 0.1667]]}, "largest_difference_from_a_fuller_solution_on_the_Cartesian_axes_at_5_to_20_nm_percent": {"r²SCAN": 0.9, "PBEsol": 0.8, "RPBE": 0.8, "r²SCAN with spin–orbit coupling": 0.7}, "widths_nm": [2, 3, 4, 5, 7, 10, 15, 20, 30, 50], "mean_resistivity_uohm_cm": {"r²SCAN": {"bulk": 31.7, "film": [81.5, 66.3, 58.3, 53.2, 47.2, 42.6, 38.8, 37.0, 35.1, 33.7], "line": [135.0, 101.0, 84.0, 73.6, 61.7, 52.6, 45.5, 41.9, 38.4, 35.6]}, "PBEsol": {"bulk": 33.9, "film": [83.1, 68.1, 60.1, 55.1, 49.2, 44.6, 40.9, 39.1, 37.3, 35.9], "line": [135.0, 102.0, 85.2, 75.1, 63.3, 54.4, 47.4, 43.9, 40.5, 37.8]}, "RPBE": {"bulk": 36.1, "film": [87.0, 71.4, 63.1, 57.9, 51.8, 47.1, 43.3, 41.4, 39.5, 38.1], "line": [140.0, 106.0, 89.0, 78.5, 66.4, 57.2, 50.0, 46.4, 42.8, 40.0]}, "r²SCAN with spin–orbit coupling": {"bulk": 33.4, "film": [84.8, 69.1, 60.8, 55.6, 49.4, 44.6, 40.7, 38.8, 36.9, 35.4], "line": [139.0, 104.0, 87.0, 76.4, 64.1, 54.8, 47.5, 43.9, 40.2, 37.4]}}, "least_and_most_of_the_orientations_tried_in_r²SCAN_uohm_cm": {"film": {"5 nm": [30.3, 61.8], "10 nm": [25.2, 48.8], "20 nm": [22.8, 42.6]}, "line": {"5 nm": [40.9, 80.6], "10 nm": [30.0, 56.6], "20 nm": [25.0, 46.2]}}, "by_top_face_in_r²SCAN_uohm_cm": {"(0001), with the current along [11-20]": {"film": {"5 nm": 49.8, "10 nm": 43.7, "20 nm": 40.5}, "line": {"5 nm": 64.7, "10 nm": 51.5, "20 nm": 44.4}}, "(0001), with the current at right angles to [11-20]": {"film": {"5 nm": 49.8, "10 nm": 43.7, "20 nm": 40.5}, "line": {"5 nm": 75.4, "10 nm": 55.6, "20 nm": 46.0}}, "(10-10), with the current along [-12-10]": {"film": {"5 nm": 51.2, "10 nm": 44.7, "20 nm": 41.0}, "line": {"5 nm": 64.7, "10 nm": 51.5, "20 nm": 44.4}}, "(10-10), with the current at right angles to [-12-10]": {"film": {"5 nm": 30.3, "10 nm": 25.2, "20 nm": 22.8}, "line": {"5 nm": 40.9, "10 nm": 30.0, "20 nm": 25.0}}, "(11-20), with the current along [0001]": {"film": {"5 nm": 30.7, "10 nm": 25.4, "20 nm": 22.9}, "line": {"5 nm": 40.9, "10 nm": 30.0, "20 nm": 25.0}}, "(11-20), with the current at right angles to [0001]": {"film": {"5 nm": 61.8, "10 nm": 48.8, "20 nm": 42.6}, "line": {"5 nm": 75.4, "10 nm": 55.6, "20 nm": 46.0}}, "(10-11), with the current along [-12-10]": {"film": {"5 nm": 53.4, "10 nm": 45.6, "20 nm": 41.3}, "line": {"5 nm": 65.4, "10 nm": 52.0, "20 nm": 44.7}}, "(10-11), with the current at right angles to [-12-10]": {"film": {"5 nm": 57.9, "10 nm": 42.0, "20 nm": 33.4}, "line": {"5 nm": 71.4, "10 nm": 48.1, "20 nm": 36.3}}}, "mean_resistivity_of_a_10_nm_line": {"range_across_methods_as_percent_of_their_mean": 8.4, "over_copper's_in_the_same_functional": {"r²SCAN": 6.48, "PBEsol": 6.78, "RPBE": 6.59, "r²SCAN with spin–orbit coupling": 6.75}}, "mean_resistivity_of_a_5_nm_line": {"range_across_methods_as_percent_of_their_mean": 6.4, "over_copper's_in_the_same_functional": {"r²SCAN": 5.08, "PBEsol": 5.23, "RPBE": 5.09, "r²SCAN with spin–orbit coupling": 5.26}}, "run_times": ["r²SCAN relaxation of the crystal, with a search for lower electronic states, in the DFT code (9 atoms): 90 s on 16 vCPUs (AMD EPYC).", "PBEsol relaxation of the crystal, with a search for lower electronic states, in the DFT code (9 atoms): 29 s on 32 vCPUs (AMD EPYC).", "RPBE relaxation of the crystal, with a search for lower electronic states, in the DFT code (9 atoms): 29 s on 32 vCPUs (AMD EPYC).", "r²SCAN phonons and phonon-limited resistivity, in the DFT code (9 atoms): 1,890 s on 32 vCPUs (AMD EPYC).", "PBEsol phonons and phonon-limited resistivity, in the DFT code (9 atoms): 549 s on 32 vCPUs (AMD EPYC).", "RPBE phonons and phonon-limited resistivity, in the DFT code (9 atoms): 608 s on 32 vCPUs (AMD EPYC).", "r²SCAN with spin–orbit coupling phonons and phonon-limited resistivity, in the DFT code (9 atoms): 14,196 s on 32 vCPUs (AMD EPYC)."]}